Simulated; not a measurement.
{"formula": "Cr2Rh5", "space_group": "C2/c", "property": "magnetic ground state among collinear orders", "method": {"name": "r²SCAN", "program": "dft", "known_error": "On metals of V to Ni other than oxides and halides in our tests, it told rightly whether a magnet has a net moment or is an antiferromagnet in 82 of 96, made strong magnets' net moments 14% too large on average, and gave moments to 13 of 22 that have no magnetic order. Its competing phases and elements may have used any of our builds. Put on one zero, their energies agreed within 0.13 meV per atom in nine of ten, but about one magnetic run in fifty ended in another state."}, "notes": ["The moments are spins alone, and a site's is that within a sphere whose radius is about 0.4 of its atom's shortest bond.", "A label such as Rh2 counts that element's sites, in the structure's order.", "r²SCAN puts the magnetic metals Cr, Fe and Co too low in energy beside many of their compounds, so one that has been made can seem unstable, most of all where that element is among its competing phases.", "Plain r²SCAN's moments in the antiferromagnetic metals that we tested were about right where the measured ones are large, but 1 to 2 μB too high where those are about 2 μB or less. Plain r²SCAN also gives moments, small or large, to many metals that have no magnetic order."], "caution": "Some of these results are doubtful; see the notes after them.", "values": {"magnetic_order": "antiferromagnetic", "kind_of_order_is_decided_in_this_method": true, "net_moment_μB_per_formula_unit": 0.0, "site_moments_μB": {"Cr": [2.69, -2.69, 2.63, -2.63], "Rh2": [0.07, -0.07, 0.02, -0.02], "Rh3": [0.2, -0.2, 0.07, -0.07]}, "list_of_orders": [{"order": "the ground state's order (spins opposed in all of the Cr–Cr pairs at 2.77 Å, all at 2.83 Å, none at 3.76 Å and half at 4.54 Å)", "energy_meV_per_magnetic_atom": -82}, {"order": "spins opposed in all of the Cr–Cr pairs at 2.77 Å, none at 2.83 Å, all at 3.76 Å and all at 4.54 Å", "energy_meV_per_magnetic_atom": -33}, {"order": "spins opposed in none of the Cr–Cr pairs at 2.77 Å, all at 2.83 Å, all at 3.76 Å and half at 4.54 Å", "energy_meV_per_magnetic_atom": -24}, {"order": "spins opposed in all of the Cr–Cr pairs at 2.77 Å, all at 2.83 Å, all at 3.76 Å and none at 4.54 Å", "energy_meV_per_magnetic_atom": -19.6}, {"order": "parallel spins on Cr with Rh2 and Rh3 opposed", "energy_meV_per_magnetic_atom": 0}]}, "structure": {"cell": {"a": 11.837, "b": 4.65, "c": 6.92, "beta": 94.89}, "sites": [["Cr", "8f", 0.0723, 0.1701, 0.1069], ["Rh", "4e", 0, 0.6733, 0.25], ["Rh", "8f", 0.1392, 0.3272, 0.4635], ["Rh", "8f", 0.2155, 0.1645, 0.8189]], "relaxed_in": "r²SCAN", "starting_structure": "a calculated one from the Alexandria database"}, "ground_state": {"method": "r²SCAN", "program": "dft", "energy_above_hull_meV_per_atom": 46}, "notes_on_the_results": {"notes": ["By their coarse meshes of k-points, the list's energies can be several meV off.", "Spins are opposed in all of the Cr–Cr pairs at 2.68 Å and in all at 2.73 Å.", "This is the lowest state found from 15 collinear starts. The list's distances and energies, per Cr, are from rougher runs with fewer k-points, on the structure relaxed from parallel spins. With the two compared states relaxed and with the full k-points, this state lies 107 meV per Cr below the state whose large Cr spins are parallel. The list leaves out further states, from −3.9 up.", "In its magnetic order, a distortion shifts atoms by up to 0.01 Å, which is averaged out in the structure that is given."]}}